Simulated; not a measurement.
{"formula": "Ca2MgIr3", "space_group": "P6_3/mmc", "property": "magnetic ground state among collinear orders", "method": {"name": "r²SCAN", "program": "dft", "known_error": "On metals with no moment on V to Ni or in an f shell in our tests, it told rightly whether a magnet has a net moment or is an antiferromagnet in 4 of 7, gave moments to 7 of 18 that have no magnetic order, and made weak magnets' moments several times too large. Its competing phases and elements may have used any of our builds. Put on one zero, their energies agreed within 0.13 meV per atom in nine of ten, but about one magnetic run in fifty ended in another state."}, "notes": ["The moments are spins alone, and a site's is that within a sphere whose radius is about 0.4 of its atom's shortest bond.", "The values with spin–orbit coupling rest on a further run, with no atom moved and the spins started along c. All the others leave it out."], "caution": "Some of these results are doubtful; see the notes after them.", "structure": {"cell": {"a": 5.468, "c": 8.57}, "sites": [["Ca", "4f", "1/3", "2/3", 0.0717], ["Mg", "2a", 0, 0, 0], ["Ir", "6h", 0.8277, 0.6554, 0.25]], "relaxed_in": "r²SCAN", "starting_structure": "a calculated one from the Open Quantum Materials Database"}, "values": {"magnetic_order": "ferromagnetic", "kind_of_order_is_decided_in_this_method": false, "net_moment_μB_per_formula_unit": 0.49, "magnetisation_T": 0.052, "site_moments_μB": {"Ir": 0.17}, "spin_polarisation_at_fermi_level_percent": -44, "with_spin_orbit": {"sizes_of_spin_moments_μB": {"Ir": 0.0}, "net_spin_moment_μB_per_formula_unit": 0.0}, "without_it_on_the_same_k_points": {"sizes_of_spin_moments_μB": {"Ir": 0.32}, "net_spin_moment_μB_per_formula_unit": 0.9}, "list_of_orders": [{"order": "parallel spins", "energy_meV_per_magnetic_atom": 0}, {"order": "spins opposed in half of the Ir–Ir pairs at 4.59 Å", "energy_meV_per_magnetic_atom": 2.0}, {"order": "no moments", "energy_meV_per_magnetic_atom": 3.8}]}, "ground_state": {"method": "r²SCAN", "program": "dft", "energy_above_hull_meV_per_atom": 29}, "notes_on_the_results": {"notes": ["By their coarse meshes of k-points, the list's energies can be several meV off.", "The polarisation is averaged over about 0.1 eV, and is negative since it favours the minority spin.", "The magnetic order is undecided, since the lowest states are too close to rank with confidence. One of them has opposed spins and no net moment, and the values are for another. DFT often gives a metal weak moments that the real one lacks, so this one's may not be real.", "No state is clearly lower than this one, of those found from 14 collinear starts. The list's distances and energies, per Ir, are from rougher runs with fewer k-points, on the structure relaxed from parallel spins. With the two compared states relaxed and with the full k-points, the best other state lies 1.0 meV per Ir higher. One rougher run, whose opposed spins are slight within the atomic spheres, ended 2.7 meV per Ir above parallel spins, and isn't counted among the other states.", "Its states at the Fermi level have no value with spin–orbit coupling, since the ground state and the further runs with it and without it don't all have the same net moment, which may or may not be the coupling's doing.", "The moments vanish in a run with spin–orbit coupling, so the magnetic order that is given may exist only without it."]}}